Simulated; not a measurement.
{"formula": "WFe5Al4", "space_group": "P4/mmm", "property": "magnetic ground state among collinear orders", "method": {"name": "r²SCAN", "program": "dft", "known_error": "On metals of V to Ni other than oxides and halides in our tests, it told rightly whether a magnet has a net moment or is an antiferromagnet in 82 of 96, made strong magnets' net moments 14% too large on average, and gave moments to 13 of 22 that have no magnetic order. Its competing phases and elements may have used any of our builds. Put on one zero, their energies agreed within 0.13 meV per atom in nine of ten, but about one magnetic run in fifty ended in another state."}, "notes": ["The moments are spins alone, and a site's is that within a sphere whose radius is about 0.4 of its atom's shortest bond.", "A label such as Fe1 counts that element's sites, in the structure's order.", "The values with spin–orbit coupling rest on a further run, with no atom moved and the spins started along c. All the others leave it out.", "r²SCAN puts the magnetic metals Cr, Fe and Co too low in energy beside many of their compounds, so one that has been made can seem unstable, most of all where that element is among its competing phases.", "Plain r²SCAN's moments in the antiferromagnetic metals that we tested were about right where the measured ones are large, but 1 to 2 μB too high where those are about 2 μB or less. Plain r²SCAN also gives moments, small or large, to many metals that have no magnetic order."], "caution": "Some of these results are doubtful; see the notes after them.", "values": {"magnetic_order": "antiferromagnetic", "kind_of_order_is_decided_in_this_method": true, "net_moment_μB_per_formula_unit": 0.0, "site_moments_μB": {"Fe1": [2.17, -2.17], "Fe2": [2.23, -2.23], "Fe3": [2.14, -2.14]}, "with_spin_orbit": {"sizes_of_spin_moments_μB": {"Fe": 2.18}}, "without_it_on_the_same_k_points": {"sizes_of_spin_moments_μB": {"Fe": 2.19}}, "list_of_orders": [{"order": "the ground state's order (spins opposed in none of the Fe1–Fe3 pairs at 2.77 Å, none of the Fe2–Fe3 pairs at 2.87 Å and all of the Fe1–Fe1 pairs at 2.98 Å)", "energy_meV_per_magnetic_atom": -161}, {"order": "spins opposed in none of the Fe1–Fe3 pairs at 2.77 Å, all of the Fe2–Fe3 pairs at 2.87 Å and all of the Fe1–Fe1 pairs at 2.98 Å", "energy_meV_per_magnetic_atom": -96}, {"order": "spins opposed in all of the Fe1–Fe3 pairs at 2.77 Å, all of the Fe2–Fe3 pairs at 2.87 Å and all of the Fe1–Fe1 pairs at 2.98 Å (0.7 to 2.3 μB on Fe)", "energy_meV_per_magnetic_atom": -29}, {"order": "parallel spins", "energy_meV_per_magnetic_atom": 0}]}, "structure": {"cell": {"a": 2.976, "c": 14.315}, "sites": [["W", "1a", 0, 0, 0], ["Fe", "1d", 0.5, 0.5, 0.5], ["Fe", "2h", 0.5, 0.5, 0.1062], ["Fe", "2h", 0.5, 0.5, 0.3063], ["Al", "2g", 0, 0, 0.2058], ["Al", "2g", 0, 0, 0.4022]], "relaxed_in": "r²SCAN", "starting_structure": "a calculated one from the Alexandria database"}, "ground_state": {"method": "r²SCAN", "program": "dft", "energy_above_hull_meV_per_atom": 83}, "notes_on_the_results": {"notes": ["By their coarse meshes of k-points, the list's energies can be several meV off.", "Spins are parallel out to 2.87 Å, and opposed in all of the Fe1–Fe1 pairs at 2.98 Å and in all of the Fe2–Fe2 pairs at 2.98 Å.", "This is the lowest state found from 44 collinear starts. The list's distances and energies, per Fe, are from rougher runs with fewer k-points, on one structure close to the final one. With the two compared states relaxed and with the full k-points, this state lies 135 meV per Fe below parallel spins. The list leaves out further states, from −23 up."]}}